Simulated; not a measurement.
{"formula": "Hf2S3", "space_group": "Cc", "property": "band gap", "method": {"name": "HSE06, without phonons or spin–orbit coupling", "program": "dft", "known_error": "In our tests HSE06 closed several narrow gaps, of up to 0.3 eV, and an optical one of 0.75 eV. A zero can also be false where the real crystal has a lower symmetry."}, "notes": ["The calculation keeps the crystal's symmetry, so it could miss a gap that needs orbitals or charges to order, or atoms to pair."], "values": {"band_gap_eV": 0.0}, "structure": {"cell": {"a": 10.721, "b": 6.182, "c": 12.546, "beta": 106.37}, "sites": [["Hf", "4a", 0, 0.0844, 0], ["Hf", "4a", 0.0916, 0.0839, 0.2708], ["Hf", "4a", 0.1708, 0.4206, 0.5049], ["Hf", "4a", 0.3439, 0.0884, 0.0058], ["S", "4a", 0.0484, 0.4125, 0.1335], ["S", "4a", 0.132, 0.2579, 0.8782], ["S", "4a", 0.2104, 0.0806, 0.6277], ["S", "4a", 0.2984, 0.2501, 0.3782], ["S", "4a", 0.3824, 0.4185, 0.1339], ["S", "4a", 0.458, 0.2424, 0.8764]], "relaxed_in": "r²SCAN", "starting_structure": "a guess, made by putting other elements into another crystal's structure, and relaxing or resizing it with learned potentials"}, "ground_state": {"method": "r²SCAN", "program": "dft", "energy_above_hull_meV_per_atom": 3, "band_gap_eV": 0.0, "band_gap_with_spin_orbit_eV": 0.0, "magnetic_order": "none"}, "run_times": {"this_property": ["HSE06 single point with band energies (20 atoms, 50 k-points, bands at 8 k-points): 7.4 min on 32 vCPUs (AMD EPYC)."]}}